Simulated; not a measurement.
{"series": "Ions by the loss of F from SbF2X, in the gas", "what_changes": "the ligand X", "about": "These values are gathered from the members' own records, and the series may have further members that aren't given here. A pair of members is compared in the methods that have both. The methods disagree on it if two put it in opposite orders, each by more than any stated margin, and it's otherwise too close to tell if one is within that margin. Signs are counted likewise. A percentage is null where the mean size is within the margin. Agreement between methods doesn't show that they're right.", "quantities": [{"quantity": "the threshold at 0 K of dissociative attachment, with the electron on what is lost, in eV", "methods_and_checks": ["A threshold is the least energy that an electron has to bring for the parts at rest, with no barrier or resonance calculated, and a negative one means that the step gives out energy. Single points in PySCF, in a triple-zeta basis with diffuse functions (quadruple zeta for CCSD(T)), on ωB97X-D3(BJ) structures, with a shared spin–orbit shift and, unless the value is vertical, zero-point energy. A member may never have been made. Each ion has the lowest form that any start reached. Other isomers weren't searched for, and may lie lower. Thresholds of attachment aren't checked against measurements."], "members": [{"member": "e⁻ + SbHF2 → SbHF + F⁻ (X = H)", "ωB97M-V": 1.27, "PBE0-D3(BJ)": 1.28, "r²SCAN-D4": 1.34, "B2GP-PLYP-D3(BJ)": 1.26, "CCSD(T)": 1.36}, {"member": "e⁻ + SbF3 → SbF2 + F⁻ (X = F)", "ωB97M-V": 1.6, "PBE0-D3(BJ)": 1.6, "r²SCAN-D4": 1.69, "B2GP-PLYP-D3(BJ)": 1.58, "CCSD(T)": 1.71}, {"member": "e⁻ + SbF2Cl → SbFCl + F⁻ (X = Cl)", "ωB97M-V": 1.43, "PBE0-D3(BJ)": 1.43, "r²SCAN-D4": 1.52, "B2GP-PLYP-D3(BJ)": 1.41, "CCSD(T)": 1.53}, {"member": "e⁻ + SbF2Br → SbFBr + F⁻ (X = Br)", "ωB97M-V": 1.38, "PBE0-D3(BJ)": 1.38, "r²SCAN-D4": 1.47, "B2GP-PLYP-D3(BJ)": 1.36, "CCSD(T)": 1.48}], "agreement": {"margin": 0.05, "all methods": {"on_each_member's_sign": {"agree": 4, "disagree": 0}, "on_each_pair's_order": {"agree": 5, "disagree": 0, "too_close_to_tell": 1}}, "PBE0-D3(BJ) against ωB97M-V": {"on_each_member's_sign": {"agree": 4, "disagree": 0}, "on_each_pair's_order": {"agree": 5, "disagree": 0, "too_close_to_tell": 1}, "mean_difference": 0.0025, "mean_absolute_difference_as_percent_of_the_mean_size": 0.2, "mean_absolute_difference_in_changes_between_members_as_percent_of_their_mean_size": 2.9}, "r²SCAN-D4 against ωB97M-V": {"on_each_member's_sign": {"agree": 4, "disagree": 0}, "on_each_pair's_order": {"agree": 5, "disagree": 0, "too_close_to_tell": 1}, "mean_difference": 0.085, "mean_absolute_difference_as_percent_of_the_mean_size": 6.0, "mean_absolute_difference_in_changes_between_members_as_percent_of_their_mean_size": 5.8}, "B2GP-PLYP-D3(BJ) against ωB97M-V": {"on_each_member's_sign": {"agree": 4, "disagree": 0}, "on_each_pair's_order": {"agree": 5, "disagree": 0, "too_close_to_tell": 1}, "mean_difference": -0.0175, "mean_absolute_difference_as_percent_of_the_mean_size": 1.2, "mean_absolute_difference_in_changes_between_members_as_percent_of_their_mean_size": 2.9}, "CCSD(T) against ωB97M-V": {"on_each_member's_sign": {"agree": 4, "disagree": 0}, "on_each_pair's_order": {"agree": 5, "disagree": 0, "too_close_to_tell": 1}, "mean_difference": 0.1, "mean_absolute_difference_as_percent_of_the_mean_size": 7.0, "mean_absolute_difference_in_changes_between_members_as_percent_of_their_mean_size": 5.8}}}, {"quantity": "the threshold at 0 K of dissociative ionisation, in eV", "methods_and_checks": ["A threshold is the least energy that an electron has to bring for the parts at rest, with no barrier or resonance calculated, and a negative one means that the step gives out energy. Single points in PySCF, in a triple-zeta basis with diffuse functions (quadruple zeta for CCSD(T)), on ωB97X-D3(BJ) structures, with a shared spin–orbit shift and, unless the value is vertical, zero-point energy. A member may never have been made. Each ion has the lowest form that any start reached. Other isomers weren't searched for, and may lie lower. The check that follows covers only the members that are marked as within it. On 16 measured thresholds of dissociative ionisation (of halomethanes, three hydrides and three carbonyls), ωB97M-V is off by a mean of 0.25 eV (2.1%), which passes the limit of 3% that was set beforehand, as do its trends."], "members": [{"member": "e⁻ + SbHF2 → SbHF⁺ + F + 2 e⁻ (X = H)", "ωB97M-V": 13.27, "PBE0-D3(BJ)": 13.24, "r²SCAN-D4": 13.43, "B2GP-PLYP-D3(BJ)": 13.25, "CCSD(T)": 13.32}, {"member": "e⁻ + SbF3 → SbF2⁺ + F + 2 e⁻ (X = F)", "ωB97M-V": 13.59, "PBE0-D3(BJ)": 13.52, "r²SCAN-D4": 13.68, "B2GP-PLYP-D3(BJ)": 13.56, "CCSD(T)": 13.64}, {"member": "e⁻ + SbF2Cl → SbFCl⁺ + F + 2 e⁻ (X = Cl)", "ωB97M-V": 13.23, "PBE0-D3(BJ)": 13.14, "r²SCAN-D4": 13.29, "B2GP-PLYP-D3(BJ)": 13.19, "CCSD(T)": 13.28}, {"member": "e⁻ + SbF2Br → SbFBr⁺ + F + 2 e⁻ (X = Br)", "ωB97M-V": 13.07, "PBE0-D3(BJ)": 12.95, "r²SCAN-D4": 13.11, "B2GP-PLYP-D3(BJ)": 13.0, "CCSD(T)": 13.1}], "agreement": {"margin": 0.05, "all methods": {"on_each_member's_sign": {"agree": 4, "disagree": 0}, "on_each_pair's_order": {"agree": 5, "disagree": 0, "too_close_to_tell": 1}}, "PBE0-D3(BJ) against ωB97M-V": {"on_each_member's_sign": {"agree": 4, "disagree": 0}, "on_each_pair's_order": {"agree": 5, "disagree": 0, "too_close_to_tell": 1}, "mean_difference": -0.0775, "mean_absolute_difference_as_percent_of_the_mean_size": 0.6, "mean_absolute_difference_in_changes_between_members_as_percent_of_their_mean_size": 18.1}, "r²SCAN-D4 against ωB97M-V": {"on_each_member's_sign": {"agree": 4, "disagree": 0}, "on_each_pair's_order": {"agree": 5, "disagree": 0, "too_close_to_tell": 1}, "mean_difference": 0.0875, "mean_absolute_difference_as_percent_of_the_mean_size": 0.7, "mean_absolute_difference_in_changes_between_members_as_percent_of_their_mean_size": 24.4}, "B2GP-PLYP-D3(BJ) against ωB97M-V": {"on_each_member's_sign": {"agree": 4, "disagree": 0}, "on_each_pair's_order": {"agree": 5, "disagree": 0, "too_close_to_tell": 1}, "mean_difference": -0.04, "mean_absolute_difference_as_percent_of_the_mean_size": 0.3, "mean_absolute_difference_in_changes_between_members_as_percent_of_their_mean_size": 10.0}, "CCSD(T) against ωB97M-V": {"on_each_member's_sign": {"agree": 4, "disagree": 0}, "on_each_pair's_order": {"agree": 5, "disagree": 0, "too_close_to_tell": 1}, "mean_difference": 0.045, "mean_absolute_difference_as_percent_of_the_mean_size": 0.3, "mean_absolute_difference_in_changes_between_members_as_percent_of_their_mean_size": 3.8}}}, {"quantity": "the threshold at 0 K of dissociative attachment, with the electron on what remains, in eV", "methods_and_checks": ["A threshold is the least energy that an electron has to bring for the parts at rest, with no barrier or resonance calculated, and a negative one means that the step gives out energy. Single points in PySCF, in a triple-zeta basis with diffuse functions (quadruple zeta for CCSD(T)), on ωB97X-D3(BJ) structures, with a shared spin–orbit shift and, unless the value is vertical, zero-point energy. A member may never have been made. Each ion has the lowest form that any start reached. Other isomers weren't searched for, and may lie lower. Thresholds of attachment aren't checked against measurements."], "members": [{"member": "e⁻ + SbHF2 → SbHF⁻ + F (X = H)", "ωB97M-V": 3.22, "PBE0-D3(BJ)": 3.16, "r²SCAN-D4": 3.33, "B2GP-PLYP-D3(BJ)": 3.29, "CCSD(T)": 3.31}, {"member": "e⁻ + SbF3 → SbF2⁻ + F (X = F)", "ωB97M-V": 3.52, "PBE0-D3(BJ)": 3.48, "r²SCAN-D4": 3.7, "B2GP-PLYP-D3(BJ)": 3.6, "CCSD(T)": 3.65}, {"member": "e⁻ + SbF2Cl → SbFCl⁻ + F (X = Cl)", "note": "The methods disagree on the spin of SbFCl⁻: the triplet is lower in r²SCAN-D4, by up to 0.03 eV. The relaxed SbFCl⁻ is taken as the singlet in every method.", "ωB97M-V": 3.1, "PBE0-D3(BJ)": 3.08, "r²SCAN-D4": 3.29, "B2GP-PLYP-D3(BJ)": 3.17, "CCSD(T)": 3.22}, {"member": "e⁻ + SbF2Br → SbFBr⁻ + F (X = Br)", "note": "The methods disagree on the spin of SbFBr⁻: the triplet is lower in PBE0-D3(BJ) and r²SCAN-D4, by up to 0.08 eV. The relaxed SbFBr⁻ is taken as the singlet in every method.", "ωB97M-V": 2.99, "PBE0-D3(BJ)": 2.97, "r²SCAN-D4": 3.19, "B2GP-PLYP-D3(BJ)": 3.06, "CCSD(T)": 3.09}], "agreement": {"margin": 0.05, "all methods": {"on_each_member's_sign": {"agree": 4, "disagree": 0}, "on_each_pair's_order": {"agree": 5, "disagree": 0, "too_close_to_tell": 1}}, "PBE0-D3(BJ) against ωB97M-V": {"on_each_member's_sign": {"agree": 4, "disagree": 0}, "on_each_pair's_order": {"agree": 6, "disagree": 0}, "mean_difference": -0.035, "mean_absolute_difference_as_percent_of_the_mean_size": 1.1, "mean_absolute_difference_in_changes_between_members_as_percent_of_their_mean_size": 8.2}, "r²SCAN-D4 against ωB97M-V": {"on_each_member's_sign": {"agree": 4, "disagree": 0}, "on_each_pair's_order": {"agree": 5, "disagree": 0, "too_close_to_tell": 1}, "mean_difference": 0.17, "mean_absolute_difference_as_percent_of_the_mean_size": 5.3, "mean_absolute_difference_in_changes_between_members_as_percent_of_their_mean_size": 16.4}, "B2GP-PLYP-D3(BJ) against ωB97M-V": {"on_each_member's_sign": {"agree": 4, "disagree": 0}, "on_each_pair's_order": {"agree": 6, "disagree": 0}, "mean_difference": 0.0725, "mean_absolute_difference_as_percent_of_the_mean_size": 2.3, "mean_absolute_difference_in_changes_between_members_as_percent_of_their_mean_size": 1.8}, "CCSD(T) against ωB97M-V": {"on_each_member's_sign": {"agree": 4, "disagree": 0}, "on_each_pair's_order": {"agree": 6, "disagree": 0}, "mean_difference": 0.11, "mean_absolute_difference_as_percent_of_the_mean_size": 3.4, "mean_absolute_difference_in_changes_between_members_as_percent_of_their_mean_size": 8.2}}}]}